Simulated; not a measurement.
{"formula": "CsBiCuBr6", "space_group": "P1", "property": "electric field gradients and quadrupole couplings", "method": {"name": "r²SCAN+U+rVV10 (U = 3 eV on Cu)", "program": "dft", "known_error": "In our tests on 74 crystals, none a known magnet or with a U, 83 quadrupole couplings lay typically 10% from the measured ones, but small ones can be far off, and in four salts with nearly degenerate d orbitals Fe's Mössbauer splittings were mostly 1.6 to 3 times too large."}, "notes": ["The gradients are for atoms at rest. Vzz is the tensor's principal value of largest size. A coupling is the size of eQVzz/h, for the isotope's tabulated quadrupole moment Q (Stone, IAEA, INDC(NDS)-0833, 2021, and for Bi arXiv:2503.19488). A site's number counts its element's sites in the structure's order. The gradients are calculated with harder PAW data than usual, which can change the gradients at elements other than Bi by about a tenth.", "Spin–orbit coupling is left out, which can move the gradients at and beside Bi. In our tests it moved some heavy elements' by next to nothing, and Bi's in Bi₂Se₃ by over half.", "The gradients are those of the magnetic state, whose order, uneven filling of the orbitals or slight distortion can give a site a gradient or an asymmetry that the structure's symmetry forbids. Where it makes a site's atoms differ, the largest is given. An NQR line leaves out the hyperfine field of that order, which would split it.", "The remaining notes are on the crystal's structure and ground state.", "In our tests on five chlorides and bromides, the gap in r²SCAN with a U was up to 1.5 eV too narrow.", "r²SCAN+U+rVV10 can choose the wrong magnetic order, or give one to a crystal that really has none.", "Where Cu is beyond divalent, the gap and the moments can be false: r²SCAN with a U gave both to LaCuO₃, whose films are paramagnetic metals (Wang et al., arXiv:2504.07369, 2025)."], "caution": "Some of these results are doubtful; see the notes after them.", "structure": {"cell": {"a": 6.736, "b": 6.687, "c": 7.001, "alpha": 94.72, "beta": 102.29, "gamma": 101.24}, "sites": [["Cs", "1a", 0, 0, 0], ["Bi", "1a", 0.4716, 0.5595, 0.5496], ["Cu", "1a", 0.879, 0.2826, 0.4308], ["Br", "1a", 0.0769, 0.566, 0.2955], ["Br", "1a", 0.2098, 0.1808, 0.5798], ["Br", "1a", 0.4268, 0.7663, 0.883], ["Br", "1a", 0.5645, 0.3222, 0.2053], ["Br", "1a", 0.7118, 0.9174, 0.4356], ["Br", "1a", 0.8301, 0.4479, 0.7614]], "relaxed_in": "r²SCAN+U+rVV10 (U = 3 eV on Cu)", "starting_structure": "a calculated one from the Alexandria database"}, "values": {"sites": {"Cs": {"Vzz_1e21_V_per_m2": 1.92, "asymmetry": 0.65, "isotope": "133Cs", "quadrupole_coupling_size_MHz": 0.159, "highest_NQR_line_MHz": 0.033}, "Bi": {"Vzz_1e21_V_per_m2": -12.8, "asymmetry": 0.93, "Vzz_axis": "towards a neighbouring Br", "isotope": "209Bi", "quadrupole_coupling_size_MHz": 130, "highest_NQR_line_MHz": 20.1}, "Cu": {"Vzz_1e21_V_per_m2": -13.8, "asymmetry": 0.33, "isotope": "63Cu", "quadrupole_coupling_size_MHz": 73.5, "highest_NQR_line_MHz": 37.4}, "Br1": {"Vzz_1e21_V_per_m2": -22.9, "asymmetry": 0.67, "isotope": "79Br", "quadrupole_coupling_size_MHz": 171, "highest_NQR_line_MHz": 91.6}, "Br2": {"Vzz_1e21_V_per_m2": -24.3, "asymmetry": 0.38, "isotope": "79Br", "quadrupole_coupling_size_MHz": 182, "highest_NQR_line_MHz": 93.0}, "Br3": {"Vzz_1e21_V_per_m2": 31.1, "asymmetry": 0.11, "isotope": "79Br", "quadrupole_coupling_size_MHz": 232, "highest_NQR_line_MHz": 116}, "Br4": {"Vzz_1e21_V_per_m2": -28.0, "asymmetry": 0.94, "isotope": "79Br", "quadrupole_coupling_size_MHz": 209, "highest_NQR_line_MHz": 119}, "Br5": {"Vzz_1e21_V_per_m2": 39.1, "asymmetry": 0.14, "isotope": "79Br", "quadrupole_coupling_size_MHz": 292, "highest_NQR_line_MHz": 146}, "Br6": {"Vzz_1e21_V_per_m2": 18.2, "asymmetry": 0.91, "isotope": "79Br", "quadrupole_coupling_size_MHz": 136, "highest_NQR_line_MHz": 76.6}}}, "ground_state": {"method": "r²SCAN+U+rVV10", "program": "dft", "energy_above_hull_meV_per_atom": 53, "magnetic_order": "ferromagnetic", "kind_of_order_is_decided_in_this_method": false}, "notes_on_the_results": {"notes": ["By Löwdin's projections, Bi's p orbital along the axis of Vzz holds 0.69 electrons, and the two across it 0.67 each on average. These counts move charge from anions to cations, so they compare only between sites with like neighbours, and to about 0.03 electron. In our tests an imbalance of under 0.2 electron followed the gradient poorly.", "Where the asymmetry is near 1, Vzz's sign and axis say little.", "The remaining notes are on the crystal's structure and ground state.", "The crystal's relaxation moved far from the starting structure.", "The magnetic order is undecided, since the lowest states are too close to rank with confidence.", "The gap depends on the order: in r²SCAN+U+rVV10 and on the same k-points, another state, with opposed spins and no net moment, has a gap that is 0.07 eV wider.", "The electrons with a U may settle in several states, and this is the lowest that a search found in this cell."]}, "run_times": {"this_property": ["r²SCAN+U+rVV10 single point with electric field gradients (9 atoms, 144 k-points, spin-polarised, 800 eV cutoff): 6.2 min on 16 vCPUs (Intel Xeon).", "r²SCAN+U+rVV10 single point (9 atoms, 144 k-points, spin-polarised): 95 s on 16 vCPUs (Intel Xeon).", "Together these used 2.1 vCPU-hours."]}}